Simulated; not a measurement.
{"formula": "CeC2", "space_group": "I4/mmm", "property": "relaxed structure and ground state", "method": {"name": "PBE+D3", "program": "dft", "in_general": "The crystal is relaxed with density functional theory in a plane-wave PAW code, using PBE+D3, with spin. That is PBE, a GGA functional, with the D3(BJ) correction for dispersion forces. DFT starts from a learned potential's guess (PET-MAD or PET-OMat) where that lies near the starting structure, and from the starting structure too where the guess goes far. A few collinear magnetic orders are tried wherever a moment survives, and the relaxation keeps the starting symmetry unless such an order lowers it. All this is at 0 K, for perfectly ordered crystals, without zero-point energy, spin–orbit coupling or a Hubbard U."}, "notes": ["Ce's 4f electrons are in the valence. Functionals often place such levels poorly, and we haven't tested PBE+D3 on them."], "structure": {"cell": {"a": 3.73, "c": 6.271}, "sites": [["Ce", "2a", 0, 0, 0], ["C", "4e", 0, 0, 0.3955]], "relaxed_in": "PBE+D3", "starting_structure": "a measured one from the Crystallography Open Database", "before_relaxation": {"space_group": "I4/mmm", "cell": {"a": 3.875, "c": 6.477}, "sites": [["Ce", "2a", 0, 0, 0], ["C", "4e", 0, 0, 0.4011]]}}, "values": {"volume_Å3_per_atom": 14.54, "density_g_per_cm3": 6.25, "formation_energy_eV_per_atom": -0.136, "band_gap_eV": 0.0, "magnetic_order": "none"}, "measured": ["Measured at an unlisted temperature: a = 3.875 Å and c = 6.477 Å (Atoji, Journal of Chemical Physics 46, 1891, 1967; COD 1528322). The relaxed volume is 10.3% smaller. In the measured cell, the relaxed fractional coordinates put every atom within 0.04 Å of its measured place. One C atom's nearest C in the measured crystal lies at 1.28 Å, and in the relaxed one those two lie 1.31 Å apart. Either the calculation or the measurement may be at fault, since published coordinates are often much less sure than the cell."], "notes_on_the_results": {"notes": ["Relaxed CeC₂: space group I4/mmm, 3 atoms in the primitive cell, 14.54 Å³ per atom, 6.25 g/cm³", "Neighbours: Ce has 10 C (2 at 2.48 and 8 at 2.72 Å) and 4 Ce at 3.73 Å. C has 1 C at 1.31 Å and 5 Ce (1 at 2.48 and 4 at 2.72 Å).", "Formation energy: −0.136 eV per atom, from fcc Ce (space group Fm-3m) and graphite (space group P6_3/mmc).", "Magnetism: no moments. No lower state came from starting with parallel or opposed spins.", "Band gap (PBE+D3): none, so it is a metal. The density of states at the Fermi level, averaged over about 0.1 eV, is 1.19 per eV per atom."]}, "run_times": {"this_calculation": ["PBE+D3 single point, 10 runs: from 2 s (3 atoms, 800 k-points, light settings) to 48 s (6 atoms, 500 k-points, spin-polarised, light settings) on 4 vCPUs (Intel Xeon), summing to 2.3 min.", "PBE+D3 relaxation, 2 runs (3 atoms): 14 s (800 k-points, 6 steps) and 26 s (5,488 k-points, 4 steps) on 4 vCPUs (Intel Xeon).", "PBE+D3 single point with band energies (3 atoms, 1,024 k-points, bands at 399 k-points): 4 s on 4 vCPUs (Intel Xeon).", "s-dftd3, D3 dispersion energies at several volumes (3 atoms): 1 s on 4 vCPUs (Intel Xeon).", "Together these used 12 vCPU-minutes."]}}